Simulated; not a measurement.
{"formula": "C8H8CuN6O4", "space_group": "P2_1/c", "property": "band gap and magnetic moments under pressure", "method": {"name": "r²SCAN+rVV10, from cells of slightly less and more volume with the shape and atoms relaxed, at 0 K", "program": "dft", "known_error": "In our tests of r²SCAN on nine mostly stiff crystals without moments, the gap's dE/d ln V was on average 1.0 eV from the measured one and its dE/dP 7 meV per GPa, though a soft crystal's error per GPa can be many times that, and those tests say nothing of a magnet's slopes."}, "notes": ["Its molecules, chains or layers are only weakly bound to one another, so the modulus, and any slope per GPa, is rough.", "The remaining notes are on the crystal's structure and ground state.", "Without a U, the gap in r²SCAN+rVV10 of a compound with moments on an open d shell can be several times too narrow.", "r²SCAN+rVV10 can choose the wrong magnetic order, or give one to a crystal that really has none."], "caution": "Some of these results are doubtful; see the notes after them.", "structure": {"cell": {"a": 11.605, "b": 6.434, "c": 7.395, "beta": 106.19}, "sites": [["Cu", "2a", 0, 0, 0], ["C", "4e", 0.17, 0.0381, 0.8003], ["C", "4e", 0.2283, 0.0453, 0.6579], ["C", "4e", 0.2332, 0.5144, 0.494], ["C", "4e", 0.4211, 0.5672, 0.7159], ["O", "4e", 0.0116, 0.6507, 0.8774], ["O", "4e", 0.351, 0.5345, 0.5242], ["N", "4e", 0.054, 0.0836, 0.7744], ["N", "4e", 0.1725, 0.5289, 0.6145], ["N", "4e", 0.2784, 0.0432, 0.5423], ["H", "4e", 0.2164, 0.5488, 0.7531], ["H", "4e", 0.3945, 0.7116, 0.7703], ["H", "4e", 0.4088, 0.0628, 0.3033], ["H", "4e", 0.4865, 0.0759, 0.7891]], "relaxed_in": "r²SCAN+rVV10", "starting_structure": "a measured one from the Crystallography Open Database"}, "values": {"gap_slope_with_pressure_meV_per_GPa": -65.6, "gap_slope_with_log_volume_eV": 1.11, "least_direct_gap_slope_with_log_volume_eV": 0.75, "log_moment_slope_with_log_volume": null, "hydrostatic_bulk_modulus_GPa": 17.0}, "ground_state": {"method": "r²SCAN+rVV10", "program": "dft", "energy_above_hull_meV_per_atom": 421, "band_gap_eV": 1.03, "magnetic_order": "ferromagnetic", "kind_of_order_is_decided_in_this_method": false}, "notes_on_the_results": {"notes": ["With 2% less and more volume (steps of 0.02 in ln V), and the shape and atoms relaxed, in the same magnetic order, the pressure changes by +0.37 and −0.31 GPa, which is a bulk modulus of 17.0 GPa. Each 1% of volume changes a by 0.17%, b by 0.61% and c by 0.15%, and the angles too.", "The r²SCAN+rVV10 gap changes by −23 meV when squeezed and by +21 meV when stretched, so dE/d ln V is 1.11 eV and dE/dP is −65.6 meV per GPa.", "The least direct gap changes by −16 meV when squeezed and by +14 meV when stretched, so its dE/d ln V is 0.75 eV and its dE/dP is −44.0 meV per GPa.", "The moments are too weak for a slope, at 0.044 μB per atom. From the squeezed cell to the stretched one, the integral of the spin density's size is 0.044, 0.044 and 0.044 μB per atom.", "A slope of under 1 eV in the volume is within the method's error, so even its sign is unsure.", "The remaining notes are on the crystal's structure and ground state.", "Its volume ends 6% smaller than in the measured structure from which it began. The calculation leaves out thermal and zero-point expansion.", "The magnetic order is undecided, since the lowest states are too close to rank with confidence.", "The gap depends on the order: in r²SCAN+rVV10 and on the same k-points, another state, with opposed spins and no net moment, has a gap that is 0.10 eV wider."]}, "run_times": {"this_property": ["r²SCAN+rVV10 relaxation in a fixed cell, 9 runs (54 atoms, 80 k-points, spin-polarised): from 45 s (5 steps) to 4.3 min (8 steps) on 16 vCPUs, summing to 18 min.", "r²SCAN+rVV10 single point with band energies, 3 runs (54 atoms, 80 k-points, bands at 43 k-points, spin-polarised): 29 s to 1.9 min each on 16 vCPUs, summing to 2.9 min.", "Together these used 5.5 vCPU-hours."]}}